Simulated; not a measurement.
{"material": "amorphous SiO₂/largely crystalline HfO₂ with an oxide layer of Ta", "family": "dipole layers between amorphous silica and largely crystalline hafnia", "design": {"dopant": "Ta", "codopant": null, "share": 50}, "added_cations_1e14_per_cm2": {"Ta": 7.26}, "method": "Learned potentials made this structure. NEP89 quenched the two films, and PET-MAD relaxed them, and then, with every mass set to 25 u, melted the middle of the stack at 5000 K, held it at 3200 K for 4.5 ps, cooled it to 1400 K in 9 ps and then to 100 K, and relaxed it. r²SCAN at 500 eV (PAW, Γ point, dipole correction) then relaxed it for up to 12 steps, towards 0.12 eV/Å. Atoms tagged 0 stayed where the potentials put them, and those tagged 2 moved as one body. The undoped stacks' and crystalline oxides' values were calculated beforehand in the DFT code, with the same PAW files. A threshold shift is the vacuum step of a blank, which is the same stack with a layer of HfO₂, less this stack's.", "check_against_measurements": "This method missed its check: for six elements, differences between mean shifts were 0.32 V off, where 0.25 was allowed and predicting no change gives 0.44. That supports a large change's direction, and not its size. The other quantities are unchecked.", "limits": "There is no silicon channel, gate metal or fixed charge, and the layer was put at the interface by hand. The potentials have no explicit long-range electrostatics. PET-MAD's energies favour large dipoles more than r²SCAN's do, so it probably exaggerates differences between layers. The slab's free faces can set its gap. The melt's height is fixed by an assumed volume for each oxide, which the added thickness mostly repeats.", "note": "This is one small glass. Its step scatters from glass to glass by 0.6 to 1.2 V, depending on the layer, so only the mean of many is a prediction. A state's shares are as the DFT code divides it among the atoms, and another division would give other shares.", "zero_of_the_shifts": "The blank only adds HfO₂ to HfO₂, which should shift nothing, yet its vacuum step lies 0.26 ± 0.05 V from that of the stack with no layer, for an unknown cause. So the zero of these shifts is unsure by about that much, and those from the blank were mostly more negative than the measured ones. This layer's mean shift is negative from the blank and positive from the stack with no layer, so the calculation doesn't show which way it moves a threshold.", "threshold_shift_of_all_cells_V": {"mean": -0.119, "standard_error": 0.067, "cells": 127, "mean_from_the_stack_with_no_layer": 0.142}, "r2SCAN": {"vacuum_step_hafnia_less_silica_eV": -2.323, "slab_gap_eV": 4.156, "highest_filled_state_shares": {"Si": 0.03, "O": 0.96, "Hf": 0.0, "Ta": 0.01}, "lowest_empty_state_shares": {"Si": 0.0, "O": 0.39, "Hf": 0.38, "Ta": 0.23}, "threshold_shift_V": 0.815, "largest_force_left_eV_per_angstrom": 0.111, "dopants": {"Ta": {"effective_coordination_number": 4.78, "oxygen_bond_angstrom": 1.924, "share_of_its_oxygens_on_Si": 0.28, "share_of_its_oxygens_on_Hf": 0.53}}, "Si_O_Si_bridges": 42, "oxygens_on_one_Si": 12, "O_O_bonds": 0}, "structure_from_the_learned_potentials": {"cell_angstrom": [10.5, 10.5, 30.0], "elements": "Si O O O O O O Si O Si O O Si O Si Si O O O O O O O Si O Si Si Si O Si O O Si O Si O O O Si Si O O O O O O Si Si O O O O O O Si Si O O O O O Si Si O O O O Si O Si O Si O Hf Hf O Hf Hf Hf O O Hf Hf O O Hf Hf O Hf O O O O O O O Hf O Hf Hf O O O Hf O O O O O O Hf O O Hf O O O Hf O O O Hf O O O Hf O Hf O O O O O O O Hf Hf O Hf Hf O O O O O Ta O O Ta O O O O O O Ta O Ta O O O O O O O O Ta Ta Ta O O Ta", "tags": "0001010101010001011001101010100111000001011010011110001100101100101111101222212122212212112121222111122122112211111112222221122111212121122121111111111111111111111111111111", "positions_angstrom": [[4.192, 7.309, 6.368], [10.113, 2.678, 7.044], [5.676, 0.878, 5.246], [3.16, 3.485, 14.395], [7.445, 2.252, 6.751], [4.263, 7.664, 17.477], [2.158, 2.069, 6.522], [5.263, 8.947, 11.852], [2.629, 6.923, 6.14], [9.8, 3.101, 13.379], [1.363, 6.406, 8.468], [2.469, 5.182, 10.5], [7.486, 5.762, 8.702], [6.693, 7.176, 8.589], [5.198, 10.013, 6.065], [7.971, 0.428, 9.817], [8.448, 8.192, 6.501], [7.786, 5.125, 10.149], [9.524, 8.31, 11.802], [10.499, 6.681, 6.101], [5.989, 3.708, 5.378], [2.922, 2.002, 11.088], [1.435, 7.647, 10.782], [3.377, 1.341, 7.318], [8.868, 0.337, 11.162], [1.363, 6.176, 6.841], [10.391, 0.764, 11.54], [5.959, 2.256, 6.128], [4.735, 3.465, 10.215], [1.162, 3.162, 7.204], [6.44, 9.789, 7.086], [8.217, 6.281, 12.392], [1.269, 6.191, 10.071], [4.754, 10.472, 11.871], [8.837, 1.728, 7.348], [5.156, 6.067, 6.008], [8.263, 9.516, 8.904], [6.666, 4.734, 7.748], [5.213, 7.354, 9.206], [8.917, 5.263, 11.314], [4.788, 8.552, 5.462], [4.2, 4.921, 12.349], [4.897, 5.947, 9.916], [4.737, 2.256, 7.228], [4.603, 8.382, 13.256], [1.644, 3.34, 8.76], [6.424, 5.077, 6.154], [4.502, 3.866, 13.542], [6.454, 0.971, 10.18], [0.571, 3.846, 14.064], [9.202, 3.886, 12.09], [8.926, 6.031, 8.019], [8.643, 1.626, 8.956], [3.774, 10.405, 6.734], [1.731, 3.639, 15.175], [8.146, 7.901, 12.519], [4.245, 7.67, 7.965], [7.83, 5.786, 5.653], [4.862, 8.43, 10.362], [1.404, 4.589, 6.517], [1.084, 7.86, 13.389], [0.633, 8.433, 11.949], [8.938, 6.659, 6.508], [8.978, 0.225, 6.736], [10.324, 1.661, 12.873], [2.813, 1.052, 8.815], [10.324, 5.671, 10.613], [1.959, 2.057, 9.783], [0.514, 1.571, 10.279], [4.05, 4.856, 10.73], [6.862, 8.605, 11.831], [8.029, 9.513, 7.294], [5.568, 1.33, 18.618], [9.635, 1.488, 24.328], [4.387, 9.321, 23.226], [0.888, 7.882, 24.751], [6.136, 1.486, 24.328], [2.831, 6.071, 17.328], [9.635, 6.737, 24.326], [4.478, 9.565, 21.117], [2.637, 8.204, 22.934], [7.885, 9.324, 23.23], [2.636, 6.734, 24.324], [4.398, 4.223, 21.062], [0.883, 5.441, 24.693], [0.886, 4.07, 23.225], [9.552, 5.557, 20.612], [7.881, 5.444, 24.7], [2.598, 0.456, 20.653], [0.877, 9.467, 21.012], [7.887, 2.636, 24.754], [7.802, 10.267, 16.449], [6.136, 2.956, 22.938], [2.675, 1.856, 18.794], [7.887, 7.885, 24.754], [4.385, 7.882, 24.752], [7.885, 4.074, 23.228], [5.889, 7.379, 15.453], [8.005, 8.218, 19.42], [6.093, 0.326, 20.563], [6.177, 9.358, 19.134], [2.636, 2.954, 22.933], [4.384, 2.633, 24.752], [4.393, 8.234, 19.427], [7.881, 0.194, 24.702], [9.624, 0.234, 22.743], [4.692, 5.18, 17.001], [8.011, 8.436, 14.046], [0.888, 2.632, 24.752], [2.632, 0.23, 22.742], [2.749, 5.514, 20.632], [7.909, 4.234, 21.091], [7.828, 6.787, 20.866], [4.377, 2.973, 19.335], [1.314, 2.308, 16.118], [9.989, 7.211, 19.578], [7.598, 2.47, 17.349], [0.887, 9.32, 23.226], [9.635, 8.208, 22.938], [6.131, 0.233, 22.742], [0.883, 0.191, 24.695], [4.386, 4.071, 23.225], [2.633, 5.48, 22.741], [7.849, 9.613, 21.091], [4.475, 6.752, 20.81], [6.136, 6.734, 24.327], [6.13, 5.483, 22.74], [6.2, 5.526, 20.634], [0.904, 1.479, 20.73], [2.818, 9.526, 19.234], [4.386, 0.191, 24.698], [6.223, 6.765, 18.965], [6.137, 8.207, 22.939], [4.359, 1.604, 20.813], [9.624, 5.484, 22.741], [7.086, 3.477, 15.516], [9.685, 0.47, 20.584], [9.636, 2.958, 22.938], [2.636, 1.484, 24.325], [0.918, 8.61, 18.978], [4.386, 5.44, 24.697], [3.048, 4.524, 18.897], [6.228, 3.935, 19.212], [0.89, 4.748, 21.04], [2.358, 7.005, 19.36], [8.728, 8.566, 15.766], [2.967, 6.959, 15.321], [7.912, 7.78, 17.369], [1.145, 8.176, 15.28], [5.716, 4.391, 14.43], [7.849, 1.583, 20.33], [2.597, 9.447, 15.196], [5.828, 1.881, 15.621], [9.498, 9.618, 19.103], [0.975, 10.413, 17.79], [6.116, 6.381, 17.02], [0.886, 10.021, 11.822], [8.056, 3.076, 19.047], [5.119, 2.518, 12.769], [10.333, 9.581, 15.55], [5.025, 9.866, 16.189], [1.752, 4.792, 16.284], [8.612, 2.963, 14.452], [9.85, 1.982, 18.753], [9.917, 7.14, 15.505], [7.413, 5.129, 16.581], [4.863, 1.73, 11.118], [6.206, 0.611, 16.876], [1.023, 1.678, 17.866], [9.177, 4.539, 18.909], [1.343, 7.664, 17.195], [4.228, 8.397, 15.128]]}, "structure_after_r2SCAN": {"cell_angstrom": [10.5, 10.5, 30.0], "elements": "Si O O O O O O Si O Si O O Si O Si Si O O O O O O O Si O Si Si Si O Si O O Si O Si O O O Si Si O O O O O O Si Si O O O O O O Si Si O O O O O Si Si O O O O Si O Si O Si O Hf Hf O Hf Hf Hf O O Hf Hf O O Hf Hf O Hf O O O O O O O Hf O Hf Hf O O O Hf O O O O O O Hf O O Hf O O O Hf O O O Hf O O O Hf O Hf O O O O O O O Hf Hf O Hf Hf O O O O O Ta O O Ta O O O O O O Ta O Ta O O O O O O O O Ta Ta Ta O O Ta", "tags": "0001010101010001011001101010100111000001011010011110001100101100101111101222212122212212112121222111122122112211111112222221122111212121122121111111111111111111111111111111", "positions_angstrom": [[4.192, 7.309, 6.368], [10.113, 2.678, 7.044], [5.676, 0.878, 5.246], [3.414, 3.451, 14.422], [7.445, 2.252, 6.751], [4.661, 7.614, 17.32], [2.158, 2.069, 6.522], [5.405, 8.971, 11.817], [2.629, 6.923, 6.14], [10.015, 3.092, 13.347], [1.363, 6.406, 8.468], [2.515, 5.132, 10.503], [7.486, 5.762, 8.702], [6.693, 7.176, 8.589], [5.198, 10.013, 6.065], [8.006, 0.415, 9.815], [8.448, 8.192, 6.501], [7.842, 5.113, 10.146], [9.683, 8.281, 11.618], [10.499, 6.681, 6.101], [5.989, 3.708, 5.378], [2.949, 2.012, 11.08], [1.604, 7.631, 10.717], [3.377, 1.341, 7.318], [8.924, 0.327, 11.154], [1.363, 6.176, 6.841], [10.457, 0.75, 11.489], [5.959, 2.256, 6.128], [4.775, 3.447, 10.191], [1.162, 3.162, 7.204], [6.44, 9.789, 7.086], [8.329, 6.325, 12.34], [1.349, 6.17, 10.053], [4.8, 10.46, 11.881], [8.837, 1.728, 7.348], [5.156, 6.067, 6.008], [8.263, 9.516, 8.904], [6.666, 4.734, 7.748], [5.213, 7.354, 9.206], [9.005, 5.269, 11.284], [4.788, 8.552, 5.462], [4.301, 4.9, 12.336], [4.915, 5.951, 9.92], [4.737, 2.256, 7.228], [4.851, 8.338, 13.225], [1.644, 3.34, 8.76], [6.424, 5.077, 6.154], [4.696, 3.845, 13.496], [6.485, 0.937, 10.172], [0.81, 3.739, 14.086], [9.389, 3.937, 12.111], [8.926, 6.031, 8.019], [8.643, 1.626, 8.956], [3.774, 10.405, 6.734], [1.983, 3.574, 15.193], [8.318, 7.946, 12.396], [4.245, 7.67, 7.965], [7.83, 5.786, 5.653], [4.942, 8.444, 10.358], [1.404, 4.589, 6.517], [1.27, 7.892, 13.276], [0.779, 8.441, 11.834], [8.938, 6.659, 6.508], [8.978, 0.225, 6.736], [10.461, 1.64, 12.823], [2.813, 1.052, 8.815], [10.399, 5.692, 10.584], [1.98, 2.069, 9.776], [0.528, 1.577, 10.229], [4.099, 4.833, 10.724], [7.015, 8.676, 11.77], [8.029, 9.513, 7.294], [6.057, 1.208, 18.543], [10.122, 1.354, 24.174], [4.874, 9.187, 23.073], [1.376, 7.748, 24.598], [6.623, 1.352, 24.175], [3.233, 5.968, 17.201], [10.122, 6.603, 24.173], [4.936, 9.421, 20.971], [3.124, 8.07, 22.781], [8.372, 9.19, 23.077], [3.124, 6.6, 24.17], [4.857, 4.085, 20.933], [1.37, 5.307, 24.54], [1.373, 3.936, 23.072], [10.032, 5.404, 20.447], [8.368, 5.31, 24.547], [3.126, 0.303, 20.472], [1.348, 9.408, 20.878], [8.374, 2.502, 24.6], [8.152, 10.249, 16.289], [6.624, 2.822, 22.785], [3.267, 1.65, 18.676], [8.374, 7.751, 24.601], [4.872, 7.748, 24.599], [8.372, 3.94, 23.075], [6.306, 7.412, 15.321], [8.466, 8.076, 19.282], [6.568, 0.202, 20.435], [6.643, 9.221, 19.031], [3.123, 2.82, 22.78], [4.871, 2.499, 24.599], [4.877, 8.091, 19.307], [8.368, 0.061, 24.549], [10.111, 0.101, 22.59], [5.1, 5.144, 16.822], [8.385, 8.526, 13.906], [1.376, 2.498, 24.598], [3.119, 0.096, 22.588], [3.215, 5.368, 20.477], [8.392, 4.087, 20.932], [8.296, 6.621, 20.697], [4.85, 2.835, 19.231], [1.685, 2.31, 16.238], [10.466, 7.077, 19.466], [7.955, 2.435, 17.214], [1.374, 9.186, 23.072], [10.122, 8.075, 22.785], [6.618, 0.1, 22.589], [1.37, 0.058, 24.542], [4.873, 3.938, 23.072], [3.12, 5.346, 22.588], [8.348, 9.468, 20.945], [4.936, 6.606, 20.688], [6.623, 6.6, 24.174], [6.617, 5.349, 22.587], [6.657, 5.396, 20.479], [1.395, 1.353, 20.247], [3.297, 9.369, 19.096], [4.874, 0.057, 24.545], [6.629, 6.664, 18.833], [6.624, 8.073, 22.786], [4.86, 1.468, 20.734], [10.111, 5.35, 22.588], [7.326, 3.494, 15.432], [10.1, 0.33, 20.398], [10.123, 2.824, 22.785], [3.123, 1.351, 24.172], [1.38, 8.494, 18.834], [4.873, 5.306, 24.544], [3.518, 4.379, 18.752], [6.669, 3.836, 19.083], [1.365, 4.583, 20.895], [2.82, 6.872, 19.233], [9.079, 8.56, 15.633], [3.294, 6.892, 15.213], [8.305, 7.732, 17.244], [1.472, 8.025, 15.161], [5.969, 4.366, 14.302], [8.263, 1.458, 20.265], [2.902, 9.366, 15.108], [6.087, 1.885, 15.552], [9.948, 9.473, 18.946], [1.446, 10.328, 17.707], [6.515, 6.383, 16.856], [0.994, 10.031, 11.73], [8.503, 2.934, 18.922], [5.248, 2.486, 12.713], [10.711, 9.493, 15.527], [5.349, 9.854, 16.129], [2.006, 4.808, 16.223], [8.832, 2.932, 14.415], [10.138, 1.756, 18.665], [10.238, 7.082, 15.374], [7.813, 5.137, 16.437], [4.897, 1.709, 11.082], [6.572, 0.594, 16.744], [1.465, 1.571, 17.97], [9.662, 4.37, 18.75], [1.721, 7.554, 17.098], [4.538, 8.381, 15.093]]}, "run_times": ["melt and quench of 2 cells with the learned potential PET-MAD, 64 runs (172 atoms): 2,169 to 5,211 s each on 4 vCPUs (AMD EPYC, Intel Xeon).", "r²SCAN relaxation, 128 runs (172 atoms): 123 to 933 s each on 16 vCPUs (AMD EPYC, Intel Xeon).", "HSE06 single point, 4 runs (172 atoms): 501 to 856 s each on 16 vCPUs (AMD EPYC, Intel Xeon)."]}